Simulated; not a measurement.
{"formula": "Ta4MoOSe9", "space_group": "R3m", "property": "relaxed structure and formation energy", "method": {"name": "r²SCAN+rVV10", "program": "dft", "known_error": "On layered crystals in our tests, it missed measured formation enthalpies by 0.08 eV per atom and volumes by 1.9% on average. Its competing phases and elements may have used any of our builds. Put on one zero, their energies agreed within 0.13 meV per atom in nine of ten, but about one magnetic run in fifty ended in another state."}, "notes": ["The values with spin–orbit coupling rest on a further run, with no atom moved and the spins started along c. All the others leave it out.", "The hull is built from a list of measured and predicted phases of these elements, in the same method. Most of those were relaxed by a learned potential and then loosely by DFT, which in a few left the potential's cell as it was.", "In our tests the cohesive energies of 22 transition metals missed by 0.4 eV per atom on average, and a compound carries its elements' errors in proportion.", "The states at the Fermi level are averaged over about 0.1 eV.", "A label such as Ta1 counts that element's sites, in the structure's order.", "The formation energy is relative to bcc Ta, bcc Mo, O₂ molecules and trigonal Se.", "Our list of phases has no other structure of this formula, so none was compared.", "The magnetic orders were compared without spin–orbit coupling, which is strong on Ta, and can change which is lowest.", "r²SCAN+rVV10 can give a metal moments that are too large, or that the real one lacks, and can choose the wrong order."], "caution": "Some of these results are doubtful; see the notes after them.", "values": {"formation_energy_eV_per_atom": -1.001, "energy_above_hull_meV_per_atom": 105, "cohesive_energy_eV_per_atom": 5.44, "band_gap_eV": 0.0, "states_at_fermi_level_per_eV_per_atom": 0.43, "unenhanced_sommerfeld_coefficient_mJ_per_K2_per_mol_of_atoms": 1.02, "density_g_per_cm3": 8.26, "volume_Å3_per_atom": 20.72, "magnetic_order": "ferrimagnetic", "kind_of_order_is_decided_in_this_method": false, "net_moment_μB_per_formula_unit": 1.41, "formation_energy_with_spin_orbit_eV_per_atom": -0.999, "band_gap_with_spin_orbit_eV": 0.0, "states_at_fermi_level_with_spin_orbit_per_eV_per_atom": 0.42, "dimensions_of_bonding": 2, "is_polar": true, "nearest_neighbours_Å": {"Ta–O": 2.16, "Mo–Se": 2.54, "Ta–Se": 2.57}, "neighbours": {"Ta1": "3 O at 2.16 Å and 3 Se at 2.63 Å [distorted TaO₃Se₃ trigonal prism]", "Ta2, Ta3 and Ta4": "6 Se at 2.57 to 2.58 Å and 6 Ta at 3.37 Å [TaSe₆ trigonal prism]", "Mo": "6 Se at 2.54 Å and 6 Mo at 3.37 Å [MoSe₆ trigonal prism]", "O": "3 Ta at 2.16 Å", "Se1, Se2, Se4, Se5, Se6 and Se7": "3 Ta at 2.57 to 2.58 Å", "Se3": "3 Ta at 2.63 Å", "Se8 and Se9": "3 Mo at 2.54 Å"}, "lowest_mixture_of_other_formulas": [{"formula": "Ta4MoSe10", "space_group": "Cm", "share_of_atoms": 0.887, "formation_energy_eV_per_atom": -0.904, "structure_is_from": "the Materials Project"}, {"formula": "Ta2O5", "space_group": "C2/c", "share_of_atoms": 0.093, "formation_energy_eV_per_atom": -3.132, "structure_is_by_analogy": true}, {"formula": "TaMoSe4", "space_group": "Pm", "share_of_atoms": 0.013, "formation_energy_eV_per_atom": -0.851, "structure_is_from": "our own calculations"}, {"formula": "TaMo4", "space_group": "I4/mmm", "share_of_atoms": 0.007, "formation_energy_eV_per_atom": -0.118, "structure_is_from": "Alexandria"}], "energy_above_that_mixture_meV_per_atom": 105}, "structure": {"cell": {"a": 3.366, "c": 95.038}, "sites": [["Ta", "3a", 0, 0, 0], ["Ta", "3a", 0, 0, 0.1951], ["Ta", "3a", 0, 0, 0.3907], ["Ta", "3a", 0, 0, 0.7928], ["Mo", "3a", 0, 0, 0.5965], ["O", "3a", 0, 0, 0.3433], ["Se", "3a", 0, 0, 0.1083], ["Se", "3a", 0, 0, 0.144], ["Se", "3a", 0, 0, 0.3147], ["Se", "3a", 0, 0, 0.5106], ["Se", "3a", 0, 0, 0.5462], ["Se", "3a", 0, 0, 0.7061], ["Se", "3a", 0, 0, 0.7418], ["Se", "3a", 0, 0, 0.9126], ["Se", "3a", 0, 0, 0.947]], "relaxed_in": "r²SCAN+rVV10", "before_relaxation": {"source": "a calculated one, made by putting other elements into a structure from the Materials Project or the Crystallography Open Database and relaxing it with the learned potential PET-OMat", "space_group": "R3m", "cell": {"a": 3.383, "c": 104.019}, "sites": [["Ta", "3a", 0, 0, 0], ["Ta", "3a", 0, 0, 0.194], ["Ta", "3a", 0, 0, 0.3924], ["Ta", "3a", 0, 0, 0.7947], ["Mo", "3a", 0, 0, 0.5967], ["O", "3a", 0, 0, 0.3422], ["Se", "3a", 0, 0, 0.1116], ["Se", "3a", 0, 0, 0.1444], ["Se", "3a", 0, 0, 0.316], ["Se", "3a", 0, 0, 0.5109], ["Se", "3a", 0, 0, 0.5438], ["Se", "3a", 0, 0, 0.7093], ["Se", "3a", 0, 0, 0.7421], ["Se", "3a", 0, 0, 0.9142], ["Se", "3a", 0, 0, 0.9459]]}}, "notes_on_the_results": {"notes": ["DFT reaches this structure both by itself and after a learned potential has taken the relaxation's first steps. No distortion of lower symmetry was looked for, except any that an order of spins or orbitals brings, so the crystal may be unstable against one.", "Through its 3 O and 3 Se, Ta1 shares edges with 6 Ta. Through their 6 Se, Ta2 to Ta4 each share edges with 6 Ta. Through its 6 Se, Mo shares edges with 6 Mo.", "The strongest bonds, judged by their lengths, form layers, and the shortest contact between those is O–Se at 3.41 Å.", "The magnetic order is undecided, since the lowest states are too close to rank with confidence.", "The Ta ions lie on a symmetry axis and, by a rough count from the net moment, may have their d level partly filled, and no run started from a Jahn–Teller distortion that alternates from ion to ion. So r²SCAN+rVV10 could have missed a gap that needs such a distortion, or an order of the orbitals or charges."]}, "run_times": {"relaxation_and_ground_state": ["r²SCAN+rVV10 single point, 3 runs (15 atoms): from 23 s (121 k-points, light settings) to 28 s (49 k-points, spin-polarised) on 4 vCPUs (AMD EPYC), summing to 79 s.", "r²SCAN+rVV10 single point, 43 runs (spin-polarised, light settings): from 13 s (15 atoms, 121 k-points) to 2.8 min (30 atoms, 196 k-points) on 16 vCPUs (AMD EPYC), summing to 47 min.", "r²SCAN+rVV10 relaxation, 7 runs (spin-polarised): from 14 s (15 atoms, 64 k-points, 2 steps) to 2.6 min (30 atoms, 256 k-points, 5 steps) on 16 vCPUs (AMD EPYC), summing to 8.8 min.", "r²SCAN+rVV10 single point with band energies (15 atoms, 512 k-points, bands at 88 k-points, spin-polarised): 86 s on 16 vCPUs (AMD EPYC).", "r²SCAN+rVV10 single point with density of states (15 atoms, 100 k-points, 800-point k-mesh for the density of states, spin-polarised): 38 s on 16 vCPUs (AMD EPYC).", "r²SCAN+rVV10+SOC single point with density of states (15 atoms, 100 k-points, 800-point k-mesh for the density of states): 2.1 min on 16 vCPUs (AMD EPYC).", "Together these used 16 vCPU-hours."]}}